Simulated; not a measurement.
{"formula": "Ti3Fe2Ni", "space_group": "P4/mmm", "property": "electric field gradients and quadrupole couplings", "method": {"name": "r²SCAN", "program": "our DFT code", "known_error": "In our tests on 74 crystals, none a known magnet or with a U, 83 quadrupole couplings lay typically 10% from the measured ones, but small ones can be far off, and in four salts with nearly degenerate d orbitals Fe's Mössbauer splittings were mostly 1.6 to 3 times too large."}, "notes": ["The gradients are for atoms at rest. Vzz is the tensor's principal value of largest size. A coupling is the size of eQVzz/h, for the isotope's tabulated quadrupole moment Q (Stone, IAEA, INDC(NDS)-0833, 2021). A site's number counts its element's sites in the structure's order.", "The gradient at Ni is less sure than the known error says. In our repeats of gradients over 0.3 × 10²¹ V/m² that passed our other checks, our DFT code's and VASP's sizes differed by over a quarter at 17 of 48 sites of Ni and 12 of 44 of Ir, against 4% of all others.", "The gradients are those of the magnetic state, whose order, uneven filling of the orbitals or slight distortion can give a site a gradient or an asymmetry that the structure's symmetry forbids. Where it makes a site's atoms differ, the largest is given. An NQR line leaves out the hyperfine field of that order, which would split it.", "The remaining notes are on the crystal's structure and ground state.", "r²SCAN puts the magnetic metals Cr, Fe and Co too low in energy beside many of their compounds, so one that has been made can seem unstable, most of all where that element is among its competing phases.", "r²SCAN can give a metal moments that are too large, or that the real one lacks, and can choose the wrong order."], "caution": "Some of these results are doubtful; see the notes after them.", "values": {"sites": {"Ti1": {"Vzz_1e21_V_per_m2": -0.39, "asymmetry": 0.0, "Vzz_axis": "along c", "isotope": "49Ti", "quadrupole_coupling_size_MHz": 2.33, "highest_NQR_line_MHz": 0.498}, "Ti2": {"Vzz_1e21_V_per_m2": 0.97, "asymmetry": 0.0, "Vzz_axis": "along c", "isotope": "49Ti", "quadrupole_coupling_size_MHz": 5.82, "highest_NQR_line_MHz": 1.25}, "Fe": {"Vzz_1e21_V_per_m2": 0.36, "asymmetry": 0.0}, "Ni": {"Vzz_1e21_V_per_m2": -0.28, "asymmetry": 0.0, "isotope": "61Ni", "quadrupole_coupling_size_MHz": 1.08, "highest_NQR_line_MHz": 0.541}}}, "structure": {"cell": {"a": 2.994, "c": 8.898}, "sites": [["Ti", "1a", 0, 0, 0], ["Ti", "2g", 0, 0, 0.3291], ["Fe", "2h", 0.5, 0.5, 0.1705], ["Ni", "1d", 0.5, 0.5, 0.5]], "relaxed_in": "r²SCAN", "starting_structure": "a calculated one from the Alexandria database"}, "ground_state": {"method": "r²SCAN", "program": "our DFT code", "energy_above_hull_meV_per_atom": 15, "magnetic_order": "ferrimagnetic"}, "notes_on_the_results": {"notes": ["At Fe and Ni, a coarser mesh of k-points may change the gradient by up to a quarter, or by 0.04 × 10²¹ V/m² where it is small."]}, "run_times": {"this_property": ["Our DFT code, r²SCAN single point with electric field gradients, 2 runs (6 atoms, spin-polarised): 31 s (2,250 k-points) and 61 s (4,800 k-points) on 16 vCPUs (AMD EPYC)."]}}